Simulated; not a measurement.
{"formula": "Ca3LaIr", "space_group": "C2/m", "property": "Mössbauer parameters", "of": {"nucleus": "193Ir"}, "method": {"name": "r²SCAN", "program": "our DFT code", "known_error": "In our tests its isomer shifts missed 7 measured ones by 0.12 mm/s on average, of a range of 2.5, but none was in an alloy."}, "notes": ["The parameters are for atoms at rest. They are calculated with harder PAW data than usual. Velocities are for the γ ray of 73 keV. The splitting has the sign of eQVzz, for the ground level's tabulated quadrupole moment Q of +751 mb (Stone, IAEA, INDC(NDS)-0833, 2021).", "The isomer shift is against Ir metal, from the density at the nucleus by a straight line that is fitted to the measured shifts of 7 sites. So few sites make the known error itself unsure, and five of them are complex ions, which we calculated in salts of our own choice. We have compared this nucleus's splitting with measurement in only one oxide, where they agreed.", "Spin–orbit coupling is left out, which can move the gradients at and beside Ir. In our tests it moved some heavy elements' by next to nothing, and Bi's in Bi₂Se₃ by over half.", "In our repeats, our DFT code's and VASP's largest splittings of this nucleus differed by over a quarter in 8 of 34 crystals."], "structure": {"cell": {"a": 12.238, "b": 9.223, "c": 8.502, "beta": 133.49}, "sites": [["Ca", "4i", 0.0494, 0, 0.3587], ["Ca", "8j", 0.2458, 0.196, 0.1898], ["La", "4i", 0.452, 0, 0.7549], ["Ir", "4i", 0.2696, 0, 0.8827]], "relaxed_in": "r²SCAN", "starting_structure": "a calculated one from the Alexandria database"}, "values": {"sites": {"Ir": {"isomer_shift_mm_per_s": 2.73}}}, "ground_state": {"method": "r²SCAN", "program": "our DFT code", "energy_above_hull_meV_per_atom": 14, "magnetic_order": "none"}, "notes_on_the_results": {"notes": ["By Löwdin's projections, Ir's d orbitals hold 8.22 electrons, and dxy + dx²−y² − (dxz + dyz)/2 − dz² is +0.16, with z along the axis of Vzz. These counts move charge from anions to cations, so they compare only between sites with like neighbours, and to about 0.03 electron. A positive imbalance makes Vzz more positive, but uneven p orbitals, which aren't counted, often outweigh it."]}, "run_times": {"this_property": ["Our DFT code, r²SCAN single point with electric field gradients, 2 runs (10 atoms, 800 eV cutoff): 90 s (576 k-points) and 3.0 min (1,210 k-points) on 16 vCPUs (AMD EPYC).", "Our DFT code, r²SCAN single point (10 atoms, 256 k-points): 20 s on 16 vCPUs (AMD EPYC).", "Together these used 77 vCPU-minutes."]}}